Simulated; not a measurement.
{"formula": "BaCa2ZnF8", "space_group": "P-1", "property": "orbital make-up of the electronic states", "method": {"name": "r²SCAN, with Löwdin's projections of the states", "program": "our DFT code", "known_error": "In our tests on 61 crystals, our DFT code and VASP agreed within 0.05 eV on a centre and 1 point on a share nine times in ten, but another choice of orbitals often changes a share by 10 to 60% of itself, and typically moves a centre by 0.1 eV, or by 0.3 for an early metal's d and 0.7 for a metal's p."}, "notes": ["Our DFT code projects the states on free atoms' orbitals, made orthogonal by Löwdin's method, and our own script averages over energy, so counts and shares are approximate.", "A shell's centre is the mean energy of the middle 80% of its filled states, over all its element's atoms, and its marks are the means around their 10% and 90% points. Its count includes its share of the bonds, so a formally empty shell has one too.", "What a shell has below the lowest energy that is counted, as in the 2s bands of N, O and F, is left out, so its count can be short.", "In our tests against measurement (in arXiv:1505.05245 and arXiv:2007.11150), r²SCAN put the d states of Zn and Cd 1.6 to 3.2 eV too high.", "Energies are from the valence-band top, and states are counted down to −12 eV, or −17 for Ba 5p and Zn 3d. A shell may have gaps between its marks, so its centre is a mean and needn't be a level. Weight in a distant band can pull a mark far out, and the centre too.", "The shares of the highest filled and the lowest empty state are means over any states that are degenerate with them. Those within 0.3 eV can differ, since a flatter band nearby can outweigh that state.", "The empty d shells of Ba and Ca are projected on for the shares, and not for the counts.", "The d shells of Ba and Ca are wide enough to take in part of the neighbours' states, so their weight in the filled states can be too high.", "These states are calculated without spin–orbit coupling, which would split Ba 5p.", "The remaining notes are on the crystal's structure and ground state.", "The gap of a halide in r²SCAN is typically 25 to 35% too narrow, by our tests."], "caution": "Some of these results are doubtful; see the notes after them.", "values": {"filled_shells": {"Ba 5p": {"electrons_per_atom": 5.9, "centre_eV": -9.02, "lower_mark_eV": -9.2, "upper_mark_eV": -7.0}, "Zn 3d": {"electrons_per_atom": 9.9, "centre_eV": -3.11, "lower_mark_eV": -4.3, "upper_mark_eV": -0.9}, "F 2p": {"electrons_per_atom": 5.8, "centre_eV": -1.93, "lower_mark_eV": -3.5, "upper_mark_eV": -0.9}}, "shares_within_0.3_eV_of_the_valence_band_top_percent": {"F 2p": 62, "Zn 3d": 35, "Ca 3d": 1, "the rest": 2}, "shares_within_0.3_eV_of_the_conduction_band_bottom_percent": {"F 2p": 6, "Ba 5d": 5, "Ca 3d": 1, "the rest": 89}, "shares_of_the_highest_filled_state_percent": {"F 2p": 64, "Zn 3d": 34, "Ca 3d": 1, "the rest": 2}, "shares_of_the_lowest_empty_state_percent": {"Ba 5d": 4, "F 2p": 4, "the rest": 91}}, "structure": {"cell": {"a": 4.345, "b": 5.444, "c": 7.574, "alpha": 90.92, "beta": 85.96, "gamma": 87.83}, "sites": [["Ba", "1a", 0, 0, 0], ["Ca", "2i", 0.4488, 0.5117, 0.2677], ["Zn", "1b", 0, 0, 0.5], ["F", "2i", 0.0657, 0.3111, 0.7292], ["F", "2i", 0.1638, 0.171, 0.297], ["F", "2i", 0.3577, 0.7486, 0.5141], ["F", "2i", 0.4911, 0.7294, 1.0036]], "relaxed_in": "r²SCAN", "starting_structure": "a calculated one from the Alexandria database"}, "ground_state": {"method": "r²SCAN", "program": "our DFT code", "energy_above_hull_meV_per_atom": 115, "magnetic_order": "none"}, "notes_on_the_results": {"notes": ["The highest energy at which Ba 5p holds most of the states is −8.83 eV, and the next band begins 4.10 eV above that.", "The rest of the states lies in shells that aren't named, such as most elements' outer s, or in no orbital, as between the atoms. At the conduction-band bottom it is so large that the named shells are a poor description. Most metals' empty p shells aren't projected on, so their neighbours' counts and shares take in part of that weight."]}, "run_times": {"this_property": ["Our DFT code, r²SCAN single point with density of states, 2 runs (12 atoms, 120 k-points, 1,040-point k-mesh for the density of states): 27 to 31 s each on 16 vCPUs (AMD EPYC).", "Of these, the runs added for the analysis of the shells (methods run: r²SCAN) used 8.3 vCPU-minutes.", "Of these, the runs added for the analysis of the band edges (methods run: r²SCAN) used 7.2 vCPU-minutes.", "A calculation may also rest on runs that weren't added for it."]}}